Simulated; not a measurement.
{"formula": "LiUCl5", "space_group": "C2/c", "property": "band gap", "method": {"name": "HSE06, without phonons or spin–orbit coupling", "program": "dft", "known_error": "We have no test on such magnets, and in our tests on four magnetic dioxides of actinides HSE06 missed the measured gap by 0.3 eV on average."}, "notes": ["The least direct gap is taken within one spin.", "Spin–orbit coupling, which is left out, splits a partly filled f shell, and may change this gap markedly.", "Coordinates of k are in the reciprocal axes of the conventional cell.", "The remaining notes are on the crystal's structure and ground state.", "The ground state's moments on uranium are the spins alone, without the orbital moments that spin–orbit coupling brings. The real moments on uranium, and their order, may be quite different, or they may vanish.", "r²SCAN+U can choose the wrong magnetic order, or give one to a crystal that really has none."], "caution": "The crystal's structure or ground state is in some doubt; see the notes after the results.", "structure": {"cell": {"a": 10.385, "b": 9.534, "c": 10.077, "beta": 118.48}, "sites": [["Li", "4e", 0, 0.1429, 0.25], ["U", "4c", 0.25, 0.25, 0], ["Cl", "4e", 0, 0.6675, 0.25], ["Cl", "8f", 0.1244, 0.2995, 0.1647], ["Cl", "8f", 0.1619, -0.0091, 0.9628]], "relaxed_in": "r²SCAN+U (U = 1 eV on uranium)", "starting_structure": "a calculated one from the Alexandria database"}, "values": {"band_gap_eV": 3.21, "gap_type": "indirect, but nearly direct", "valence_top_at": "Γ", "conduction_bottom_at": "zone-boundary point k = (0.5, 0.5, −0.5)", "least_direct_gap_eV": 3.23, "least_direct_gap_at": "Γ", "band_gap_with_spin_orbit_eV": null, "sizes_of_the_largest_moments_within_atomic_spheres_μB": {"U": 1.87}}, "ground_state": {"method": "r²SCAN+U", "program": "dft", "energy_above_hull_meV_per_atom": 34, "band_gap_eV": 1.75, "band_gap_with_spin_orbit_eV": 1.63, "magnetic_order": "ferromagnetic", "kind_of_order_is_decided_in_this_method": false}, "notes_on_the_results": {"notes": ["Both edges belong to the majority spin.", "HSE06 with spin–orbit coupling isn't set up here for magnets. The change that the coupling makes in r²SCAN+U would leave a gap of 3.09 eV, but what it does to this partly filled shell there needn't hold in HSE06.", "The remaining notes are on the crystal's structure and ground state.", "The magnetic order is undecided, since the lowest states are too close to rank with confidence."]}, "run_times": {"this_property": ["HSE06 single point with band energies, 2 runs (14 atoms, 18 k-points, bands at 4 k-points, spin-polarised): 7.7 to 18 min each on 16 vCPUs.", "PBEsol+U single point, 2 runs (14 atoms, 9 k-points, spin-polarised): 11 s to 3.4 min each on 4 vCPUs (Intel Xeon).", "PBEsol+U search for the lowest filling of the orbitals (14 atoms, 9 k-points, spin-polarised, light settings): 2.5 min on 4 vCPUs (Intel Xeon).", "Together these used 7.2 vCPU-hours."]}}